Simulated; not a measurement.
{"formula": "VNi5", "space_group": "Cmmm", "property": "relaxed structure and formation energy", "method": {"name": "r²SCAN", "program": "dft", "known_error": "On magnetic metals in our tests, it missed measured formation enthalpies by 0.08 eV per atom and volumes by 2% on average. Its competing phases and elements may have used any of our builds. Put on one zero, their energies agreed within 0.13 meV per atom in nine of ten, but about one magnetic run in fifty ended in another state."}, "notes": ["A learned potential took the relaxation's first steps, and DFT finished it. No distortion of lower symmetry was looked for, except any that an order of spins or orbitals brings, so the crystal may be unstable against one.", "The hull is built from a list of measured and predicted phases of these elements, in the same method. Most of those were relaxed by a learned potential and then loosely by DFT, which in a few left the potential's cell as it was.", "In our tests the cohesive energies of 22 transition metals missed by 0.4 eV per atom on average, and a compound carries its elements' errors in proportion.", "The states at the Fermi level are averaged over about 0.1 eV.", "A label such as Ni1 counts that element's sites, in the structure's order.", "The formation energy is relative to bcc V and ferromagnetic fcc Ni."], "caution": "Some of these results are doubtful; see the notes after them.", "values": {"formation_energy_eV_per_atom": -0.126, "energy_above_hull_meV_per_atom": 23, "cohesive_energy_eV_per_atom": 4.78, "band_gap_eV": 0.0, "states_at_fermi_level_per_eV_per_atom": 1.06, "unenhanced_sommerfeld_coefficient_mJ_per_K2_per_mol_of_atoms": 2.51, "density_g_per_cm3": 8.9, "volume_Å3_per_atom": 10.71, "magnetic_order": "ferromagnetic", "kind_of_order_is_decided_in_this_method": false, "net_moment_μB_per_formula_unit": 0.41, "dimensions_of_bonding": 3, "is_polar": false, "nearest_neighbours_Å": {"V–Ni": 2.44, "Ni–Ni": 2.45}, "neighbours": {"V": "12 Ni (4 at 2.44 and 8 at 2.48 Å) [cuboctahedron]", "Ni1": "8 Ni (4 at 2.45 and 4 at 2.47 Å) and 4 V at 2.48 Å [cuboctahedron]", "Ni2": "2 V at 2.44 Å and 10 Ni at 2.45 to 2.52 Å [cuboctahedron]", "Ni3": "10 Ni at 2.46 to 2.50 Å and 2 V at 2.48 Å [cuboctahedron]"}, "shortest_distances_of_other_pairs_Å": {"V–V": 3.49}, "lowest_mixture_of_other_formulas": [{"formula": "VNi3", "space_group": "I4/mmm", "share_of_atoms": 0.667, "formation_energy_eV_per_atom": -0.223, "structure_is_from": "the Materials Project"}, {"formula": "Ni", "share_of_atoms": 0.333}], "energy_above_that_mixture_meV_per_atom": 23}, "structure": {"cell": {"a": 3.492, "b": 10.427, "c": 3.529}, "sites": [["V", "2a", 0, 0, 0], ["Ni", "2c", 0.5, 0, 0.5], ["Ni", "4i", 0, 0.337, 0], ["Ni", "4j", 0, 0.1669, 0.5]], "relaxed_in": "r²SCAN", "before_relaxation": {"source": "a calculated one from the Alexandria database", "space_group": "Cmmm", "cell": {"a": 3.54, "b": 10.548, "c": 3.566}, "sites": [["V", "2a", 0, 0, 0], ["Ni", "2c", 0.5, 0, 0.5], ["Ni", "4i", 0, 0.337, 0], ["Ni", "4j", 0, 0.1667, 0.5]]}}, "notes_on_the_results": {"notes": ["Another structure of this formula, one from Alexandria in space group C2/m, lies 2 meV per atom below the crystal, which counts as a tie, and has nearly the same volume.", "The magnetic order is undecided, since the lowest states are too close to rank with confidence. DFT often gives a metal weak moments that the real one lacks, so this one's may not be real."]}, "run_times": {"relaxation_and_ground_state": ["The learned potential PET-OMat, first guess at the structure, which DFT may not use (6 atoms): 9 s on 4 vCPUs (Intel Xeon).", "r²SCAN single point, 13 runs (6 atoms): from 9 s (480 k-points, light settings) to 48 s (480 k-points, spin-polarised, light settings) on 4 vCPUs (Intel Xeon), summing to 6.1 min.", "r²SCAN relaxation, 3 runs (6 atoms): from 8 s (576 k-points, spin-polarised, 6 steps) to 19 s (1,344 k-points, 8 steps) on 16 vCPUs, summing to 42 s.", "r²SCAN single point with band energies (6 atoms, 1,344 k-points, bands at 532 k-points, spin-polarised): 13 s on 16 vCPUs (AMD EPYC).", "Together these used 40 vCPU-minutes."]}}